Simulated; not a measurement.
{"formula": "FrAgPaSe3", "space_group": "Cmcm", "property": "magnetic ground state among collinear orders", "method": {"name": "r²SCAN+rVV10", "program": "dft", "known_error": "On compounds of Ce, Yb and the actinides in our tests, it told rightly whether a magnet has a net moment or is an antiferromagnet in 29 of 41, and gave moments to 30 of 43 that have no magnetic order."}, "notes": ["The moments are spins alone, and a site's is that within a sphere whose radius is about 0.4 of its atom's shortest bond.", "The values with spin–orbit coupling rest on a further run, with no atom moved and the spins started along c. All the others leave it out.", "Nearly all the compounds of Fr from which the hull is built are copies of like elements' compounds, so a missing competing phase is likelier than usual.", "Few compounds of Pa have been made, so a missing competing phase is likelier than usual.", "A partly filled 5f shell has several states in r²SCAN, and a calculation can end in one that is up to 0.1 eV per atom above the lowest, with another gap and another ranking of the magnetic orders.", "The moments on protactinium are the spins alone, without the orbital moment, which opposes the spin and is usually as large or larger. The real moments on protactinium, and their order, may be quite different, or they may vanish.", "The fillings of the 5f orbitals in these states weren't compared, so some of the difference between them may not be a coupling of the spins.", "r²SCAN puts the filled 5f levels of protactinium too high and the empty ones too low, so the real gap may be much wider than r²SCAN's.", "With spin–orbit coupling a gap in r²SCAN+rVV10 is usually too narrow, so it needn't be nearer the real one than the gap without."], "caution": "Some of these results are doubtful; see the notes after them.", "values": {"magnetic_order": "antiferromagnetic", "kind_of_order_is_decided_in_this_method": true, "net_moment_μB_per_formula_unit": 0.0, "site_moments_μB": {"Pa": [1.0, -1.0]}, "with_spin_orbit": {"sizes_of_spin_moments_μB": {"Pa": 0.91}}, "without_it_on_the_same_k_points": {"sizes_of_spin_moments_μB": {"Pa": 1.0}}, "list_of_orders": [{"order": "the ground state's order (spins opposed in all of the Pa–Pa pairs at 4.20 Å, all at 5.47 Å and half at 8.34 Å)", "energy_meV_per_magnetic_atom": -130}, {"order": "spins opposed in all of the Pa–Pa pairs at 4.20 Å, half at 5.47 Å and half at 8.34 Å", "energy_meV_per_magnetic_atom": -130}, {"order": "spins opposed in all of the Pa–Pa pairs at 4.20 Å, none at 5.47 Å and half at 8.34 Å", "energy_meV_per_magnetic_atom": -129}, {"order": "parallel spins", "energy_meV_per_magnetic_atom": 0}]}, "structure": {"cell": {"a": 4.285, "b": 15.914, "c": 10.982}, "sites": [["Fr", "4c", 0, 0.2553, 0.25], ["Ag", "4c", 0, 0.5416, 0.25], ["Pa", "4a", 0, 0, 0], ["Se", "4c", 0, 0.9422, 0.25], ["Se", "8f", 0, 0.3806, 0.5405]], "relaxed_in": "r²SCAN+rVV10", "starting_structure": "a guess, made by putting other elements into another crystal's structure, with its cell estimated from like compounds, by learned potentials and a fit to DFT's volumes"}, "ground_state": {"method": "r²SCAN+rVV10", "program": "dft", "energy_above_hull_meV_per_atom": 5}, "notes_on_the_results": {"notes": ["By their coarse meshes of k-points, the list's energies can be several meV off.", "Spins are opposed in all of the Pa–Pa pairs at 4.29 Å and in all at 5.49 Å. The spins form alternating (112) layers, 3.3 Å apart. The pairs that Se bridges at over 140° are Pa–Se–Pa at 5.49 Å (143°), all opposed.", "This is the lowest state found from ten collinear starts. The list's distances and energies, per Pa, are from rougher runs with fewer k-points, on the structure relaxed from parallel spins. With the two compared states relaxed and with the full k-points, this state lies 145 meV per Pa below parallel spins. The list leaves out further states, from 0.0 up. In the list, the state at 0 is a metal.", "The ground state's band edges weren't searched for again with spin–orbit coupling, so its gap with that may be too wide."]}}